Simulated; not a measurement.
{"formula": "InAl7N8", "space_group": "Cm", "property": "point defect", "of": {"defect": "Al on In's site"}, "method": {"name": "r²SCAN supercell at one k-point, searched from several starting structures in PBEsol, relaxed in VASP, given its energies by single points in our DFT code, corrected for its size, and set against HSE06's band edges, with VASP's changes of energy in a larger supercell of 128 atoms", "program": "VASP 6.6.1 for the supercells' structures, with our DFT code for their energies, our DFT code for the band edges and the permittivity, and pydefect 0.10.1 for the correction", "known_error": "This sort of defect wasn't checked systematically, but donors' levels deeper than 0.1 eV were 0.4 eV from measured ones on average, and anion vacancies' 0.6 eV; formation energies were 0.5 eV off for Schottky and Frenkel pairs, nearly all in halides, and a like calculation of neutral oxygen vacancies was 0.8 eV off; those tests had no larger supercell. All those tests but the oxygen vacancies' had VASP's energies for the supercells, and not our DFT code's. The cells weren't relaxed again in our DFT code, which would usually change the energies only slightly."}, "notes": ["Charges from +2 to −2 were calculated, in a supercell of 64 atoms whose images lie 9.8 Å apart. There, at one mean-value k-point, away from Γ, VASP relaxed 22 defect structures with PBEsol, and then, with r²SCAN, the best at each charge that the defect held. A relaxation stops, often at its first step in the second functional, once it is predicted to gain under 4 meV more in the first or 8 meV in the second, and that gain is counted. One that runs out of steps may have up to 50 meV left. The size correction (after Kumagai and Oba) uses a static permittivity of 8.2 to 9.5 by axis.", "An electron that might trap itself beside it wasn't sought. Only the nearest neighbours are listed, so longer bonds may be left out. HSE06 often makes so wide a gap too narrow, by a few tenths of an eV or, in the widest, by over 2 eV, so levels may lie further from one edge or both than is given, and one just inside the true gap may be missed. The edges' error also passes into the formation energies of charged states, and of those with a shallow or localised carrier.", "The remaining notes are on the crystal's structure and ground state.", "The gap in r²SCAN is typically 20 to 30% too narrow, by our tests."], "caution": "Some of these results are doubtful; see the notes after them.", "values": {"host_band_gap_eV": 4.53, "stable_charges": [0], "transition_levels": [], "formation_energy_with_fermi_level_at_valence_band_top_eV": {"0": -0.76}, "formation_energy_with_fermi_level_in_mid_gap_eV": -0.76, "growth_for_these_energies": {"chemical_potentials_from_elements_at_0_K_eV": {"Al": -3.06, "In": 0.0}, "in_equilibrium_with": ["the phases into which the crystal would decompose, in its place", "elemental In", "solid AlN from the Materials Project"]}}, "structure": {"cell": {"a": 10.17, "b": 6.314, "c": 7.463, "beta": 132.77}, "sites": [["In", "2a", 0, 0, 0], ["Al", "2a", 0.0872, 0, 0.6678], ["Al", "2a", 0.5007, 0, 0.0077], ["Al", "2a", 0.5767, 0, 0.6676], ["Al", "4b", 0.2497, 0.2528, 0.5039], ["Al", "4b", 0.3372, 0.2498, 0.1753], ["N", "2a", 0.2086, 0, 0.0022], ["N", "2a", 0.277, 0, 0.6696], ["N", "2a", 0.6919, 0, 0.0059], ["N", "2a", 0.7505, 0, 0.6437], ["N", "4b", 0.0273, 0.2674, 0.1858], ["N", "4b", 0.4389, 0.2528, 0.5055]], "relaxed_in": "r²SCAN", "starting_structure": "an ordered model of a disordered alloy, made by putting other elements into a structure from the Materials Project or the Crystallography Open Database and relaxing it with the learned potential PET-OMat"}, "ground_state": {"method": "r²SCAN", "program": "our DFT code", "energy_above_hull_meV_per_atom": 46, "magnetic_order": "none"}, "notes_on_the_results": {"notes": ["Its formation energy is below zero at every Fermi level, so either the crystal takes up this defect in bulk, or a competing phase that would limit it isn't listed.", "Aligned by the mean electrostatic potential, HSE06's valence-band top lies 0.64 eV below r²SCAN's, and its conduction-band bottom 0.08 eV above r²SCAN's, whose gap is 3.81 eV with the supercell's settings. Unless it is said below, a deep level stays put while those edges move, so its depth changes by that edge's shift.", "The formation energies and levels are from single points in our DFT code with r²SCAN, at the same k-point, on the structures that VASP relaxed: the perfect cell's and the defect's at charges of +2 and 0. The elements' energies are our DFT code's too, as the chemical potentials are. The structures, the spins, the orbitals that decide which states count and the changes in the larger supercell are VASP's. So are r²SCAN's own gap and band edges above.", "With r²SCAN, VASP also relaxed the states that are stable or nearly so in a larger supercell, of 128 atoms whose images lie 12.0 Å apart, and corrected them likewise. That changed their energies by 0.00 eV at 0. The results include those changes, while the structures and any other state's energy are the first cell's. Counting from the valence-band top, the first cell alone gave no level in the gap.", "The defect is neutral at every Fermi level, with no level in the gap.", "At a charge of 0, it has 4 N at 1.88 to 1.91 Å, where In had 4 N at 2.08 to 2.11 Å.", "By these energies the crystal can't form from N₂ at 1000 K and 1 bar (−1.03 eV for N), so, of the growths that its competing phases allow, the one that needs the least of that gas is taken, whether or not it is the best. These energies put the crystal 46 meV per atom above its competing phases of other formulas, so it is taken as level with them, which narrows the chemical potentials' range or fixes them.", "With the Fermi level at the valence-band top, the formation energy is 0.88 eV at a charge of +2. By these runs that charge is never stable, and in a larger cell the defect may not keep it."]}, "run_times": {"this_property": ["Our DFT code, r²SCAN single point, 4 runs: from 10 s (16 atoms, 63 k-points) to 35 s (64 atoms, 1 k-point) on 4 vCPUs, summing to 1.8 min.", "Our DFT code, HSE06 single point (16 atoms, 32 k-points): 27 s on 16 vCPUs (AMD EPYC).", "Our DFT code, r²SCAN single point with band energies (16 atoms, 108 k-points, bands at 4 k-points): 10 s on 4 vCPUs (AMD EPYC).", "Our DFT code, r²SCAN DFPT Γ-point phonons, permittivity and Born charges with their ground state (16 atoms, 63 k-points, 63-point k-mesh for the density and further k-points of its own for the field's response): 34 s on 16 vCPUs (Intel Xeon).", "pydefect, finite-size charge corrections, 24 runs: 2 to 3 s each on 4 vCPUs, summing to 56 s.", "Its runs, timed or not, include those on the perfect crystal, and any on an element, but not those behind its hull of competing phases."]}}